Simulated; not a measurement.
{"material": "amorphous Ti₆₁Si₃₉ oxide", "nominal_atomic_percent": {"O": 66.67, "Si": 13.0, "Ti": 20.33}, "how_its_cells_were_made": "The learned potential PET-MAD-S 1.6 cooled 6 melts of about 100 atoms (starting temperature 3600 to 4100 K) at 80 to 90 K/ps, with its pressure corrected to DFT's, to 45% of their starting temperature, and then to 300 K in a few ps. VASP, in r²SCAN+rVV10 without spin, then relaxed each glass's atoms and volume at 0 K. Springs kept the hot anions from pairing. So fast a quench leaves more disorder than a real glass has, and the composition may really crystallise or unmix.", "cell": "Number 2 of 6. One cell's values scatter about the glass's.", "atoms_in_the_cell": {"O": 66, "Si": 13, "Ti": 20}, "structure": {"method": "A learned potential's quench, last relaxed in r²SCAN+rVV10 by our DFT code.", "cubic_cell_side_angstrom": 10.891, "positions_angstrom": {"O": [[6.28, 7.17, 10.88], [3.13, 7.15, 4.19], [1.95, 10.1, 1.19], [8.66, 8.28, 0.16], [6.64, 4.57, 0.53], [6.58, 9.8, 10.43], [9.88, 6.02, 2.04], [3.32, 9.61, 3.32], [8.72, 2.55, 8.65], [0.81, 8.87, 5.16], [5.14, 5.42, 5.84], [3.22, 1.02, 4.51], [6.79, 5.35, 9.02], [5.65, 3.32, 7.6], [2.61, 4.79, 5.56], [4.4, 5.54, 10.18], [9.97, 3.32, 10.79], [9.04, 9.08, 5.17], [5.1, 7.89, 2.4], [7.32, 3.57, 4.57], [5.99, 0.86, 4.04], [9.66, 5.3, 4.53], [9.8, 0.04, 6.96], [0.83, 9.85, 9.85], [4.62, 9.89, 8.23], [8.25, 4.44, 6.88], [3.82, 4.89, 3.26], [8.78, 10.5, 9.4], [10.54, 9.07, 2.61], [7.32, 6.66, 6.34], [2.79, 1.65, 1.96], [2.74, 2.53, 6.73], [10.86, 1.05, 1.28], [8.13, 2.34, 2.3], [5.66, 3.07, 2.54], [0.29, 7.73, 0.34], [4.92, 0.8, 6.46], [10.61, 3.56, 2.74], [3.07, 4.53, 8.16], [4.77, 2.99, 5.07], [9.66, 6.16, 8.84], [2.69, 7.61, 1.61], [0.49, 2.72, 5.81], [0.72, 5.81, 6.98], [2.5, 3.95, 10.79], [3.22, 8.31, 9.66], [5.1, 2.34, 0.03], [6.72, 5.79, 3.73], [0.87, 0.41, 4.08], [1.49, 10.78, 6.89], [4.93, 7.36, 7.62], [6.52, 0.83, 8.59], [2.7, 8.41, 7.05], [2.6, 1.26, 10.16], [0.2, 8.6, 7.76], [7.58, 1.42, 0.06], [1.75, 6.2, 9.61], [0.34, 3.62, 8.43], [7.68, 1.61, 6.07], [10.87, 1.24, 9.37], [8.07, 8.06, 2.71], [7.56, 7.91, 8.74], [1.19, 5.56, 3.48], [8.9, 0.46, 4.2], [5.68, 8.03, 5.05], [6.85, 9.92, 6.76]], "Si": [[10.58, 5.12, 3.17], [2.92, 5.07, 9.71], [4.75, 1.35, 4.97], [5.98, 5.66, 10.4], [1.32, 9.15, 6.65], [5.72, 10.78, 7.5], [7.36, 0.25, 9.89], [5.66, 6.94, 6.22], [10.2, 2.75, 9.29], [3.55, 8.06, 2.9], [3.85, 8.47, 8.2], [2.65, 5.6, 4.16], [7.26, 8.32, 10.3]], "Ti": [[1.16, 0.42, 10.86], [9.85, 2.49, 1.51], [2.29, 0.14, 2.89], [1.91, 8.39, 0.17], [9.68, 7.78, 1.56], [1.68, 1.34, 5.73], [8.01, 5.14, 5.15], [7.45, 2.84, 7.39], [6.54, 7.62, 3.42], [4.21, 3.94, 6.75], [10.43, 9.8, 4.18], [5.43, 4.3, 3.79], [0.41, 6.73, 8.42], [8.01, 6.27, 8.11], [6.58, 2.81, 0.95], [10.37, 10.44, 8.61], [1.32, 3.97, 6.89], [8.36, 10.55, 5.96], [7.61, 1.75, 4.03], [3.35, 2.41, 0.41]]}}, "density": {"method": "The volume that VASP's r²SCAN+rVV10 gave after the learned potential's quench.", "known_error": "It was 4% from the measured density (root mean square) in 45 oxide glasses and dense films.", "g_per_cm3": 3.06}, "thermal_conductivity": {"method": "Calculated by the harmonic theory of Allen and Feldman, in r²SCAN+rVV10 without spin, by our plane-wave PAW DFT code. That relaxed the cell's atoms again at its volume, to 0.003 eV/Å, and found its force constants by perturbation theory, at 500 eV and Γ. They were interpolated to 4×4×4 wavevectors, with the long-ranged forces of the Born charges. A mode's diffusivity sums its couplings to the others by the heat flux, and we gave that sum's delta function a Gaussian's standard deviation of 1.3 meV, which is four spacings of the lower half of the modes. The modes have Bose–Einstein statistics, and the structure is frozen at every temperature. Anharmonicity, the long free paths of sound waves, any electrons' heat and a film's interfaces are left out.", "known_error": "It usually reads low, and it failed its check on films. For about 55 bulk oxide glasses at room temperature, it gave a median 0.8 of the measured value, and 0.65 to 1.1 for eight in ten. About a quarter of those were measured as diffusivities, which we multiplied by our own heat capacities. For 19 oxide and nitride films the median was 0.8 too, but that range was 0.5 to 1.6, and it predicted the changes between one laboratory's films no better than assuming none. In–Zn and In–Ga–Zn oxides read 0.45 to 0.75, and no oxide of Hf or Zr could be checked. Other temperatures are nearly unchecked, and the cold values can be much lower still, as Si₃N₄'s was at 100 K.", "at_300_k_w_per_m_k": 0.935, "along_x_y_and_z_at_300_k_w_per_m_k": [1.03, 0.894, 0.884], "by_temperature_w_per_m_k": {"100 K": 0.464, "150 K": 0.642, "200 K": 0.769, "250 K": 0.864, "300 K": 0.935, "400 K": 1.03, "500 K": 1.09, "600 K": 1.13}}, "dielectric_response": {"method": "Perturbation theory in r²SCAN+rVV10 by our DFT code, on a shifted 2×2×2 mesh, with the ions' part from the harmonic modes at Γ. One soft mode can dominate that part in a cell.", "known_error": "These weren't themselves checked against measurements. In 356 oxide cells both constants were a median 2% above those of a method in VASP, whose static constant erred by about 25% against measured oxides. That one was 1.6 to 1.8 times too high for five of nine films with much La or Zr, and only 0.4 to 0.6 of the four highest measured constants, those of Nb₂O₅, SrTa₂O₆, LaLuO₃ and a bismuth borate.", "electronic_dielectric_constant": 3.66, "static_dielectric_constant": 11.4, "mean_born_charges_e": {"O": -2.14, "Si": 3.89, "Ti": 4.54}}, "run_times": ["r²SCAN+rVV10 relaxation, perturbation theory with a field and Allen–Feldman sums in our DFT code (99 atoms): 484 s on 16 vCPUs (AMD EPYC)."]}